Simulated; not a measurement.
{"formula": "La4Ru2Ag5", "space_group": "P2/m", "property": "Bader charges", "method": {"name": "r²SCAN, with Bader's analysis of the density", "program": "our DFT code", "known_error": "In our tests on over 100 crystals, our DFT code's and VASP's mean charges of an element differed by 0.01 e in the median, and by about 0.3 e at most, in perchlorates, where our DFT code's match a calculation with all the electrons."}, "notes": ["Sites are numbered by element in the order of the structure's list, and are given only where an element's atoms differ by 0.05 e or more.", "A Bader charge is not an oxidation state: in a salt it's usually smaller, and in an alloy it also counts how the atoms share the space.", "Our own script averages the atoms' charges, and gives any maximum of the density on a bond between two like atoms of a non-metal or metalloid to those atoms.", "Electrons between the atoms, as in an electride, count as an atom's unless the density has a maximum there."], "values": {"mean_charges_e": {"La": 1.36, "Ru": -1.09, "Ag": -0.65}, "charges_of_unlike_sites_e": {"La1": 1.41, "La2": 1.32, "Ag1": -0.53, "Ag2": -0.73, "Ag3": -0.64}, "mean_basin_volumes_Å3": {"La": 23.0, "Ru": 22.6, "Ag": 26.3}}, "structure": {"cell": {"a": 7.489, "b": 4.106, "c": 8.794, "beta": 96.27}, "sites": [["La", "2m", 0.2689, 0, 0.595], ["La", "2m", 0.2959, 0, 0.1628], ["Ru", "2n", 0.4522, 0.5, 0.3581], ["Ag", "1b", 0, 0.5, 0], ["Ag", "2n", 0.0507, 0.5, 0.3383], ["Ag", "2n", 0.3358, 0.5, 0.8821]], "relaxed_in": "r²SCAN", "starting_structure": "a calculated one from the Alexandria database"}, "ground_state": {"method": "r²SCAN", "program": "our DFT code", "energy_above_hull_meV_per_atom": 50, "magnetic_order": "none"}, "run_times": {"this_property": ["Our DFT code, r²SCAN single point with Bader charges (11 atoms, 320 k-points): 25 s on 16 vCPUs (AMD EPYC)."]}}